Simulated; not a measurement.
{"formula": "In4Ga2Bi3", "space_group": "P-1", "property": "Bader charges", "method": {"name": "r²SCAN+rVV10, with Bader's analysis of the density", "program": "our DFT code", "known_error": "In our tests on over 100 crystals, our DFT code's and VASP's mean charges of an element differed by 0.01 e in the median, and by about 0.3 e at most, in perchlorates, where our DFT code's match a calculation with all the electrons."}, "notes": ["A Bader charge is not an oxidation state: in a salt it's usually smaller, and in an alloy it also counts how the atoms share the space.", "Our own script averages the atoms' charges, and gives any maximum of the density on a bond between two like atoms of a non-metal or metalloid to those atoms.", "Electrons between the atoms, as in an electride, count as an atom's unless the density has a maximum there.", "The values leave out spin–orbit coupling."], "values": {"mean_charges_e": {"In": 0.16, "Ga": -0.04, "Bi": -0.19}, "mean_basin_volumes_Å3": {"In": 25.9, "Ga": 21.5, "Bi": 32.0}}, "structure": {"cell": {"a": 5.322, "b": 6.821, "c": 7.567, "alpha": 70.81, "beta": 70.34, "gamma": 90.07}, "sites": [["In", "2i", 0.2326, 0.3198, 0.542], ["In", "2i", 0.4483, 0.6724, 0.1053], ["Ga", "2i", 0.3553, 0.0125, 0.2973], ["Bi", "1a", 0, 0, 0], ["Bi", "2i", 0.1459, 0.7121, 0.7057]], "relaxed_in": "r²SCAN+rVV10", "starting_structure": "a calculated one from the Alexandria database"}, "ground_state": {"method": "r²SCAN+rVV10", "program": "our DFT code", "energy_above_hull_meV_per_atom": 116, "magnetic_order": "none"}, "run_times": {"this_property": ["Our DFT code, r²SCAN+rVV10 single point with Bader charges (9 atoms, 384 k-points): 26 s on 16 vCPUs (AMD EPYC)."]}}